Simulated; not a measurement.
{"formula": "CaFe4Sb12", "space_group": "Im-3", "property": "relaxed structure and ground state", "method": {"name": "PBEsol", "program": "dft", "in_general": "The crystal is relaxed with density functional theory in a plane-wave PAW code, using PBEsol, a GGA functional, with spin. DFT starts from a learned potential's guess (PET-MAD or PET-OMat) where that lies near the starting structure, and from the starting structure too where the guess goes far. A few collinear magnetic orders are tried wherever a moment survives, and the relaxation keeps the starting symmetry unless such an order lowers it. All this is at 0 K, for perfectly ordered crystals, without zero-point energy, spin–orbit coupling, a Hubbard U or long-range dispersion forces."}, "values": {"volume_Å3_per_atom": 21.89, "density_g_per_cm3": 7.69, "formation_energy_eV_per_atom": -0.203, "band_gap_eV": 0.0, "magnetic_order": "ferromagnetic", "net_spin_moment_μB_per_formula_unit": 1.96, "largest_atomic_spin_moment_μB": 0.53}, "structure": {"cell": {"a": 9.063}, "sites": [["Ca", "2a", 0, 0, 0], ["Fe", "8c", 0.25, 0.25, 0.25], ["Sb", "24g", 0, 0.1623, 0.3342]], "relaxed_in": "PBEsol", "starting_structure": "a calculated one from the Materials Project", "before_relaxation": {"space_group": "Im-3", "cell": {"a": 9.159}, "sites": [["Ca", "2a", 0, 0, 0], ["Fe", "8c", 0.25, 0.25, 0.25], ["Sb", "24g", 0, 0.1606, 0.3349]]}}, "notes_on_the_results": {"notes": ["Relaxed CaFe₄Sb₁₂: space group Im-3, 17 atoms in the primitive cell, 21.89 Å³ per atom, 7.69 g/cm³", "Neighbours: Ca has 12 Sb at 3.37 Å [distorted icosahedron]. Fe has 6 Sb at 2.52 Å [octahedron, angles 85 to 95°]. Sb has 2 Fe at 2.52 Å (128° apart), 2 Sb at 2.94 and 3.01 Å and 1 Ca at 3.37 Å. The shortest Ca–Fe distance is 3.92 Å.", "Formation energy: −0.203 eV per atom, from fcc Ca (space group Fm-3m), hcp Fe (space group P6_3/mmc, antiferromagnetic in PBEsol, unlike the real metal; PBEsol puts this form 37 meV per atom lower than bcc Fe) and rhombohedral Sb (space group R-3m).", "Magnetism: ferromagnetic, with a net moment of 1.96 μB per formula unit (μ₀M = 0.061 T). The moments within atomic spheres, whose radii are about 0.4 of each atom's shortest bond and so grow with it, are Ca −0.03, Fe 0.53 μB.", "This is the lowest state found from ten collinear starts. On the structure relaxed from parallel spins, rougher runs with fewer k-points give the states these energies in meV per Fe, by the share of Fe–Fe pairs that are opposed: parallel, 0; 1/3 at 4.53 Å and 2/3 at 6.41 Å, +11.5; 1/3 at 4.53 Å and half at 6.41 Å, +16.2; all at 4.53 Å and none at 6.41 Å, +18.2. With each relaxed and with the full k-points, the best other state lies 11.3 meV per Fe higher. The list leaves out further states, from +19.5 up.", "Band gap (PBEsol): none, so it is a metal. The density of states at the Fermi level, averaged over about 0.1 eV, is 0.85 per eV per atom. Its spin polarisation is 95%, in favour of the minority spin. It isn't a half-metal: the majority spin has a gap of 0.36 eV, but the Fermi level lies 0.21 eV below it."]}, "run_times": {"this_calculation": ["PBEsol single point, 8 runs (17 atoms): from 7 s (3×3×3 k-mesh, spin-polarised) to 24 s (256 k-points, spin-polarised) on 4 vCPUs (AMD EPYC), summing to 96 s.", "PBEsol single point, 9 runs (spin-polarised): from 11 s (17 atoms, 5×5×5 k-mesh, light settings) to 1.7 min (34 atoms, 64 k-points, light settings) on 16 vCPUs, summing to 4.3 min.", "PBEsol relaxation, 4 runs (spin-polarised): from 9 s (17 atoms, 5×5×5 k-mesh, 5 steps) to 54 s (34 atoms, 128 k-points, 4 steps) on 16 vCPUs, summing to 2.2 min.", "PBEsol single point with band energies, 2 runs (17 atoms, 256 k-points, spin-polarised): 15 s (bands at 43 k-points) and 36 s (bands at 40 k-points) on 16 vCPUs (AMD EPYC).", "Together these used 2.1 vCPU-hours."]}}